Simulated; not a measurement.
{"formula": "AgSnSiSe4", "space_group": "I-4", "property": "magnetic moments under pressure", "method": {"name": "r²SCAN+rVV10, from cells of slightly less and more volume with the shape and atoms relaxed, at 0 K", "program": "dft", "known_error": "In our tests of r²SCAN on three strongly magnetic metals, the net moment's fall with pressure was within 12% of the measured one in two of them, but three times too small in YFe₂, and in 29 crystals whose d ln m/d ln V was 1 or more, another meta-GGA found no magnetic order in half, and typically differed by a factor of two in the rest."}, "notes": ["The values leave out spin–orbit coupling."], "caution": "Some of these results are doubtful; see the notes after them.", "values": {"log_moment_slope_with_log_volume": null, "hydrostatic_bulk_modulus_GPa": 27.1}, "structure": {"cell": {"a": 6.178, "c": 10.38}, "sites": [["Ag", "2a", 0, 0, 0], ["Sn", "2b", 0, 0, 0.5], ["Si", "2c", 0, 0.5, 0.25], ["Se", "8g", 0.2234, 0.2601, 0.1493]], "relaxed_in": "r²SCAN+rVV10", "starting_structure": "a calculated one from the Alexandria database"}, "ground_state": {"method": "r²SCAN+rVV10", "program": "dft", "energy_above_hull_meV_per_atom": 120, "magnetic_order": "ferromagnetic", "kind_of_order_is_decided_in_this_method": false}, "notes_on_the_results": {"notes": ["With 2% less and more volume (steps of 0.02 in ln V), and the shape and atoms relaxed, in the same magnetic order, the pressure changes by +0.56 and −0.52 GPa, which is a bulk modulus of 27.1 GPa. Each 1% of volume changes a by 0.49% and c by 0.01%.", "The integral of the spin density's size, which is 0.09 μB per atom, changes by −3.87% when squeezed and by +6.53% when stretched. Those make no single slope, as where the spin state changes. The squeezed side alone gives a d ln m/d ln V of 1.93 and the stretched side 3.26, and neither counts as a result.", "In this method a strain lowers the structure's energy, so it is mechanically unstable, and these results are for it with its symmetry kept.", "The remaining notes are on the crystal's structure and ground state.", "The magnetic order is undecided, since no order with opposed spins was tried. DFT often gives a metal weak moments that the real one lacks, so this one's may not be real."]}, "run_times": {"this_property": ["r²SCAN+rVV10 relaxation in a fixed cell, 7 runs (7 atoms, 432 k-points, spin-polarised): from 16 s (1 step) to 38 s (4 steps) on 16 vCPUs (AMD EPYC), summing to 3.2 min."]}}